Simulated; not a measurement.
{"formula": "CdZnSe2", "space_group": "R3m", "property": "lattice thermal conductivity", "of": {"temperature_K": 600}, "method": {"name": "the phonons' Boltzmann equation with three-phonon, four-phonon and isotope scattering, and wave-like tunnelling between branches, on forces from r²SCAN+rVV10", "program": "The DFT code, phono3py 4.13 and FourPhonon 1.3, with our own scripts for the force constants", "known_error": "In our tests near 300 K, some in PBEsol, crystals that were too anharmonic for this method or had imaginary modes came out at 0.3 to 4 times the measured value."}, "notes": ["Cd and Zn are ordered here on sites with like surroundings, over which a real sample may mix them at random. The conductivity is the ordered model's. Scattering by disorder is left out, so the disordered alloy's may be several times lower, above all where it mixes unlike masses.", "An element's sites are numbered in the order in which the structure lists them.", "Wavevectors q are in the reciprocal axes of the conventional cell.", "The remaining notes are on the crystal's structure and ground state.", "The gap in r²SCAN+rVV10 is typically 20 to 30% too narrow, by our tests."], "caution": "Some of these results are doubtful; see the notes after them.", "structure": {"cell": {"a": 4.135, "c": 20.51}, "sites": [["Cd", "3a", 0, 0, 0], ["Zn", "3a", 0, 0, 0.4974], ["Se", "3a", 0, 0, 0.1282], ["Se", "3a", 0, 0, 0.6161]], "relaxed_in": "r²SCAN+rVV10", "starting_structure": "a calculated one from the Materials Project"}, "values": {"conductivity_W_per_m_K": null}, "ground_state": {"method": "r²SCAN+rVV10", "program": "dft", "energy_above_hull_meV_per_atom": 27, "magnetic_order": "none"}, "notes_on_the_results": {"notes": ["The conductivity isn't settled, since in displacements as large as thermal motion's at 600 K the cubic forces are 31.9% of the harmonic ones, and we trust force constants of the lattice at rest only up to 30%. Its phonons' widths are on average 5.1% of their frequencies. The fitted force constants give no imaginary phonon.", "The solution itself came to 2.38 W/(m K), as a mean over directions. That and the figures below may be far off, and count as no values. In our tests, crystals that were too anharmonic mostly came out at 0.4 to 0.9 times their measured conductivities, but CuI at 4 times. The force constants were fitted to the forces in 150 randomly displaced supercells, with Born charges found by perturbation theory with r²SCAN.", "By direction, the solution came to 2.44 W/(m K) in the plane of a and b, and 2.26 along c.", "The heat capacity is 1.62 MJ/(m³ K). In displacements as large as classical thermal motion's, the cubic forces are 32% of the harmonic ones. The strongest bonds set that figure, which says little of a loosely held atom. Over all the modes, most of which carry little heat, the phonons' widths are on average 5.1% of their frequencies, and would be 3.1% without four-phonon scattering. Four-phonon collisions make 34% of the scattering of those that carry the heat.", "Half of the heat is carried by phonons below 34 cm⁻¹, and nine tenths below 89, in a spectrum that reaches 240. Half is carried by free paths of over 27 nm, in modes that hold 1.1% of the heat capacity. Half is carried by phonons that are faster than 1.9 km/s, and half by those that live longer than 14 ps. These medians follow whichever modes still carry the heat, so more scattering can raise them.", "By frequency, in steps of 20 cm⁻¹ from zero, the shares of the heat are 26, 32, 18, 11, 5 and 3%, with 5% above 120. By branch, counted from the lowest at each wavevector, the first 6 carry 23, 27, 19, 9, 18 and 2%, and the other 6 together 1%.", "These are the 8 modes with the largest shares of the heat on this mesh of 3,249 wavevectors, each with its number of equivalent wavevectors, its frequency, speed and lifetime, and their joint share: branch 3 at q = (1/19, 0, 0), ×6, 20 cm⁻¹, 4.1 km/s, 46 ps, 4.3%; branch 1 at q = (1/19, 0, 0), ×6, 9 cm⁻¹, 2.1 km/s, 140 ps, 3.6%; branch 2 at q = (1/19, 0, 0), ×6, 9 cm⁻¹, 1.9 km/s, 160 ps, 3.4%; branch 3 at q = (1/19, 0, 1/3), ×6, 28 cm⁻¹, 3.8 km/s, 31 ps, 2.5%; branch 3 at q = (0, 1/19, 1/3), ×6, 29 cm⁻¹, 3.8 km/s, 25 ps, 2.0%; branch 1 at q = (1/19, 0, 1/3), ×6, 14 cm⁻¹, 1.9 km/s, 94 ps, 1.9%; branch 1 at q = (1/19, 1/19, 1/3), ×12, 19 cm⁻¹, 2.1 km/s, 39 ps, 1.6%; branch 3 at q = (0, 0, 1/3), ×2, 24 cm⁻¹, 4.4 km/s, 33 ps, 1.6%. The modes nearest Γ also stand for the longer waves that the mesh misses, so their shares, and those of the lowest frequencies, depend on the mesh. The four-phonon rates are sampled at random, so the lifetime and share of a mode that is scattered mostly that way can be far off.", "It would be 59% higher without four-phonon scattering, 1% higher with one isotope of each element, and 2% lower by relaxation times, which treat every collision as resisting the flow. Tunnelling between modes gives 5% of it, or 0.12 W/(m K), which is left out of the shares of the heat above. Our own correction for the longest sound waves, which phono3py's mesh samples poorly, gives 10% of the conductivity. In grains of 100 nm, whose walls scatter every phonon, it is 1.69 W/(m K), or 71% as much. Of the heat in those grains, tunnelling aside, half is carried below 44 cm⁻¹ and nine tenths below 105, and the lowest three branches carry 60%. With the bulk crystal's tunnelling, the conductivity within such a grain is 1.79 W/(m K) along a, 1.79 along b and 1.48 along c. Tunnelling isn't calculated again for the mean values without four-phonon scattering, with one isotope of each element and in grains, but is held at 0.12 W/(m K).", "By the fitted force constants, the lowest optical mode at Γ is 40 cm⁻¹, moving the atoms mostly perpendicular to c, with 42% of its kinetic energy on Se (28% on Se1 and 14% on Se2), 29% on Cd and 29% on Zn; and the lowest mode of the waves that double the cell, at q = (0, 0, 3/2), is 29 cm⁻¹, moving the atoms mostly perpendicular to c, with 49% of its kinetic energy on Cd, 40% on Se (30% on Se2 and 10% on Se1) and 11% on Zn. Under 40 cm⁻¹ the fit can be off by tens of cm⁻¹, and can hide a weak instability.", "At 600 K its phonons are strongly damped. Heat then also shifts their frequencies, which is left out, and can change the value by a third or more.", "A separate calculation of its harmonic spectrum, by frozen waves, found no imaginary mode at its own wavevectors.", "The remaining notes are on the crystal's structure and ground state.", "Another structure of this formula, one built by analogy in space group I-42d, lies 23 meV per atom below the crystal."]}, "run_times": {"this_property": ["Drawing of randomly displaced supercells: 1 s on 4 vCPUs (AMD EPYC).", "r²SCAN+rVV10 single point, 62 runs: from 9 s (32 atoms, 12 k-points) to 26 s (32 atoms, 24 k-points) on 16 vCPUs (AMD EPYC), summing to 14 min.", "r²SCAN+rVV10 single point, 92 runs: from 10 s (16 atoms, 2×2×2 k-mesh) to 48 s (20 atoms, 18 k-points) on 4 vCPUs (AMD EPYC), summing to 36 min.", "r²SCAN DFPT permittivity and Born charges with their ground state (4 atoms, 256 k-points, 864-point k-mesh for the density and further k-points of its own for the field's response): 67 s on 4 vCPUs (AMD EPYC).", "phono3py and FourPhonon, phonon Boltzmann transport with three-phonon scattering and randomly sampled four-phonon processes, after a fit of force constants to given forces (4 atoms, 3,249 three-phonon q-points): 2.5 min on 16 vCPUs (Intel Xeon).", "Together these used 6.8 vCPU-hours."]}}